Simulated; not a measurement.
{"formula": "K2TcF6", "space_group": "P-3m1", "property": "altermagnetism and spin splitting", "method": {"name": "r²SCAN", "program": "dft", "known_error": "Its classing of a given order agreed with a second analysis for all 137 antiferromagnets in our tests, so it is as sure as the calculated order and structure."}, "notes": ["These values belong to the calculated collinear order, which may well not be the real one, and another order would have others.", "The remaining notes are on the crystal's structure and ground state.", "r²SCAN can choose the wrong magnetic order, or give one to a crystal that really has none."], "caution": "The crystal's structure or ground state is in some doubt; see the notes after the results.", "values": {"is_altermagnet": false, "largest_spin_moment_within_a_sphere_μB": 1.72}, "structure": {"cell": {"a": 5.792, "c": 4.582}, "sites": [["K", "2d", "1/3", "2/3", 0.2934], ["Tc", "1a", 0, 0, 0], ["F", "6i", 0.1625, 0.8375, 0.7696]], "relaxed_in": "r²SCAN", "starting_structure": "a measured one from the Crystallography Open Database"}, "ground_state": {"method": "r²SCAN", "program": "dft", "energy_above_hull_meV_per_atom": 0, "magnetic_order": "antiferromagnetic"}, "notes_on_the_results": {"notes": ["In the calculated order, spins are opposed in all of the Tc–Tc pairs at 4.58 Å and in 2/3 at 5.79 Å. The real crystal's pattern can be another.", "It isn't an altermagnet, since a translation takes one spin's atoms to the other's, which makes the two spins' bands the same at every k-point. None of the orders that were searched is one.", "The remaining notes are on the crystal's structure and ground state.", "Without a U, the gap in r²SCAN of a compound with moments on an open d shell can be several times too narrow."]}}